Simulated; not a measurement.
{"formula": "PbS", "space_group": "I4/mmm", "property": "Bader charges", "method": {"name": "r²SCAN+rVV10, with Bader's analysis of the density", "program": "our DFT code", "known_error": "In our tests on over 100 crystals, our DFT code's and VASP's mean charges of an element differed by 0.01 e in the median, and by about 0.3 e at most, in perchlorates, where our DFT code's match a calculation with all the electrons."}, "notes": ["A Bader charge is not an oxidation state: in a salt it's usually smaller, and in an alloy it also counts how the atoms share the space.", "Our own script averages the atoms' charges, and gives any maximum of the density on a bond between two like atoms of a non-metal or metalloid to those atoms.", "The values leave out spin–orbit coupling.", "The remaining notes are on the crystal's structure and ground state.", "With spin–orbit coupling a gap in r²SCAN+rVV10 is usually too narrow, so it needn't be nearer the real one than the gap without."], "caution": "The crystal's structure or ground state is in some doubt; see the notes after the results.", "values": {"mean_charges_e": {"Pb": 1.01, "S": -1.01}, "mean_basin_volumes_Å3": {"Pb": 27.2, "S": 29.8}}, "structure": {"cell": {"a": 4.184, "c": 13.014}, "sites": [["Pb", "4e", 0, 0, 0.1404], ["S", "4e", 0, 0, 0.3455]], "relaxed_in": "r²SCAN+rVV10", "starting_structure": "a calculated one from the Alexandria database"}, "ground_state": {"method": "r²SCAN+rVV10", "program": "our DFT code", "energy_above_hull_meV_per_atom": 78, "magnetic_order": "none"}, "notes_on_the_results": {"notes": ["The remaining notes are on the crystal's structure and ground state.", "The crystal lies 78 meV per atom above another structure of this formula, a measured one (COD 9013402) in space group Fm-3m.", "Spin–orbit coupling narrows the gap in r²SCAN+rVV10 little, if at all. In our tests on such compounds of Pb, Bi or Po, that gap was typically 20 to 30% narrower than HSE06's, which may itself be too wide."]}, "run_times": {"this_property": ["Our DFT code, r²SCAN+rVV10 single point with Bader charges (4 atoms, 400 k-points): 7 s on 4 vCPUs (AMD EPYC)."]}}